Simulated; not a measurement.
{"material": "amorphous Hf₀.₈Zr₀.₂O₂ on monolayer MoTe₂", "family": "amorphous insulators on monolayer channels", "design": {"channel": "MoTe2", "host": "Hf", "guest": "Zr", "share": 0.2, "nitrogen": 0}, "what": "one cell of amorphous Hf₀.₈Zr₀.₂O₂", "formula": "Hf28Zr7O70", "method": "Quenched from the melt with the learned potential PET-MAD, which also gave the vibrations, and relaxed with its cell in r²SCAN (our DFT code). The gap with vibrations is from one snapshot, so its difference from the gap at rest is noisy. A gap is at Γ. It passes over one filled level for every 20 anions, and up to as many empty ones that are spread over fewer than ten atoms. The optical permittivity is from r²SCAN in VASP.", "check_against_measurements": {"summary": "This method failed its check, against 20 barriers for holes by photoemission on MoS₂ and WS₂ of one or more layers. A change of insulator was 1.31 eV off (root mean square), where 0.5 was allowed and predicting no change gives 1.28. The values were 1.0 eV off, and the worst, one each of TiO₂ and ZnO, 2.5 eV. Three changes of channel on silica were 0.95 eV off, against 0.57. Six conduction edges by internal photoemission were from 0.4 eV too low to 1.4 eV too high. These figures are from before hydrogen was tethered to the anions in the melt. The channel's gap, which the barrier for electrons subtracts, is unchecked, as are the density, the permittivity and the bonds.", "properties": {}}, "caveats": ["By our own rule, a cell is partly crystallised if its cations' strongest Bragg peak is over half a perfect crystal's. Glassy ones have 0.15 to 0.4 of it, and some lie between.", "The hybrid's gaps of these glasses can miss those of real films by about 2 eV either way. Silica's is 9.9 eV against a measured 8.9 (Afanas'ev and Stesmans, 2000)."], "quench_ps": 13.8, "partly_crystallised": false, "density_g_cm3": 8.047, "optical_permittivity_zz": 4.132, "gap_ev": {"r2scan": 4.626, "hse06": 5.725, "dielectric_dependent_pbe0": 6.413, "dielectric_dependent_pbe0_with_vibrations": 6.356}, "cations": {"Hf": {"anions_around": 6.286, "median_bond_angstrom": 2.097}, "Zr": {"anions_around": 6.429, "median_bond_angstrom": 2.116}}, "largest_force_left_ev_angstrom": 0.041, "structure_from_learned_potential": {"lattice_angstrom": [[11.204, 0.0, 0.0], [0.0, 11.204, 0.0], [0.0, 0.0, 11.204]], "sites_fractional": [["Hf", 0.1421, 0.0033, 0.9838], ["O", 0.8074, 0.1405, 0.4867], ["O", 0.6624, 0.6338, 0.633], ["Hf", 0.1462, 0.8456, 0.3908], ["O", 0.2318, 0.0162, 0.3702], ["O", 0.8533, 0.7356, 0.09], ["O", 0.2715, 0.9348, 0.8723], ["O", 0.3773, 0.6744, 0.058], ["O", 0.8125, 0.955, 0.6527], ["O", 0.7722, 0.9234, 0.0007], ["O", 0.1463, 0.5893, 0.1621], ["O", 0.5455, 0.3087, 0.9854], ["O", 0.2497, 0.2488, 0.5305], ["O", 0.6574, 0.1081, 0.1454], ["Zr", 0.3377, 0.3416, 0.6499], ["Hf", 0.7902, 0.5902, 0.1755], ["Zr", 0.7663, 0.4819, 0.6908], ["O", 0.6095, 0.1661, 0.3629], ["Hf", 0.3024, 0.8737, 0.6973], ["Hf", 0.0915, 0.4693, 0.0453], ["O", 0.6228, 0.3911, 0.3382], ["Hf", 0.7569, 0.0986, 0.9968], ["Hf", 0.9711, 0.7105, 0.9288], ["O", 0.4571, 0.3316, 0.4855], ["O", 0.015, 0.3188, 0.9665], ["O", 0.3433, 0.7079, 0.7816], ["O", 0.0001, 0.4462, 0.455], ["Hf", 0.3799, 0.3078, 0.0529], ["O", 0.0725, 0.6729, 0.4166], ["O", 0.7387, 0.6289, 0.3509], ["O", 0.9053, 0.3941, 0.7763], ["O", 0.7805, 0.3806, 0.5393], ["Hf", 0.2993, 0.084, 0.2176], ["Hf", 0.9248, 0.2809, 0.4712], ["O", 0.2575, 0.4237, 0.9953], ["Zr", 0.4037, 0.8112, 0.1739], ["O", 0.1455, 0.1261, 0.1276], ["O", 0.0386, 0.179, 0.363], ["O", 0.7148, 0.4391, 0.1043], ["Hf", 0.6272, 0.2816, 0.5065], ["Hf", 0.1105, 0.5124, 0.3144], ["O", 0.2215, 0.015, 0.6389], ["Hf", 0.8375, 0.3767, 0.9531], ["Hf", 0.5907, 0.2691, 0.8082], ["Hf", 0.906, 0.897, 0.151], ["Zr", 0.6938, 0.2781, 0.218], ["O", 0.1887, 0.355, 0.7499], ["Hf", 0.8239, 0.7706, 0.6957], ["O", 0.9325, 0.5554, 0.2713], ["O", 0.4285, 0.4899, 0.8565], ["Zr", 0.5662, 0.5133, 0.9967], ["Hf", 0.9033, 0.6145, 0.4473], ["Hf", 0.8528, 0.9697, 0.4778], ["Hf", 0.1493, 0.1097, 0.5133], ["O", 0.469, 0.7413, 0.5734], ["O", 0.4937, 0.5968, 0.3954], ["O", 0.4577, 0.9563, 0.7309], ["O", 0.0177, 0.2066, 0.6108], ["O", 0.9171, 0.5319, 0.02], ["O", 0.4192, 0.2399, 0.7742], ["O", 0.1197, 0.6068, 0.9148], ["O", 0.5642, 0.6557, 0.8738], ["O", 0.9289, 0.0635, 0.0912], ["O", 0.8031, 0.6779, 0.8596], ["O", 0.5904, 0.3987, 0.6696], ["O", 0.5626, 0.8121, 0.2971], ["O", 0.6892, 0.4451, 0.8646], ["O", 0.0285, 0.9533, 0.4879], ["Hf", 0.0467, 0.2669, 0.784], ["O", 0.0332, 0.8633, 0.0059], ["O", 0.796, 0.9464, 0.2949], ["O", 0.2346, 0.7851, 0.5514], ["O", 0.5151, 0.8764, 0.012], ["O", 0.4618, 0.4512, 0.1433], ["O", 0.8493, 0.2839, 0.2988], ["O", 0.8292, 0.2515, 0.0854], ["O", 0.3609, 0.5269, 0.6149], ["O", 0.6321, 0.9314, 0.4928], ["O", 0.0827, 0.3675, 0.1999], ["O", 0.6691, 0.8458, 0.7786], ["O", 0.3602, 0.128, 0.0208], ["O", 0.8185, 0.7792, 0.5004], ["O", 0.6013, 0.0804, 0.8755], ["Hf", 0.3013, 0.6028, 0.9203], ["Hf", 0.3367, 0.6515, 0.4772], ["O", 0.0364, 0.8617, 0.2569], ["O", 0.279, 0.5017, 0.3806], ["O", 0.3629, 0.2593, 0.2275], ["O", 0.6212, 0.1654, 0.6485], ["Hf", 0.6715, 0.7789, 0.9533], ["O", 0.8882, 0.6004, 0.627], ["Hf", 0.6188, 0.7306, 0.4474], ["Hf", 0.9922, 0.2117, 0.1888], ["Zr", 0.6155, 0.9975, 0.3029], ["Hf", 0.6299, 0.9871, 0.6711], ["O", 0.3035, 0.7628, 0.3237], ["O", 0.9805, 0.7897, 0.7722], ["O", 0.6358, 0.6563, 0.0894], ["O", 0.2723, 0.9242, 0.1185], ["Hf", 0.4408, 0.0041, 0.9165], ["O", 0.7715, 0.2227, 0.8661], ["O", 0.4528, 0.9947, 0.2317], ["Zr", 0.4438, 0.427, 0.3294], ["Hf", 0.4947, 0.6106, 0.7123], ["O", 0.0803, 0.1107, 0.8623]]}, "structure_after_r2scan": {"lattice_angstrom": [[11.583, 0.245, 0.212], [0.245, 11.242, 0.032], [0.212, 0.032, 10.716]], "sites_fractional": [["Hf", 0.13, 0.9978, 0.9857], ["O", 0.8321, 0.1424, 0.4727], ["O", 0.643, 0.6325, 0.6214], ["Hf", 0.145, 0.851, 0.4079], ["O", 0.2163, 0.0155, 0.3464], ["O", 0.8465, 0.7371, 0.0854], ["O", 0.2651, 0.9426, 0.862], ["O", 0.3918, 0.6798, 0.078], ["O", 0.8006, 0.9642, 0.6334], ["O", 0.7821, 0.9317, 0.0018], ["O", 0.1676, 0.5806, 0.1266], ["O", 0.5689, 0.3032, 0.997], ["O", 0.2496, 0.2534, 0.5344], ["O", 0.64, 0.1035, 0.1522], ["Zr", 0.3224, 0.3446, 0.6614], ["Hf", 0.7984, 0.5842, 0.1762], ["Zr", 0.7612, 0.4904, 0.6887], ["O", 0.6254, 0.162, 0.3788], ["Hf", 0.3122, 0.8666, 0.692], ["Hf", 0.0879, 0.4519, 0.0139], ["O", 0.6079, 0.3848, 0.3316], ["Hf", 0.7175, 0.0927, 0.9849], ["Hf", 0.9731, 0.7046, 0.9264], ["O", 0.4496, 0.3343, 0.4964], ["O", 0.0017, 0.2996, 0.9759], ["O", 0.3405, 0.7059, 0.8115], ["O", 0.9987, 0.4537, 0.4391], ["Hf", 0.3946, 0.3121, 0.024], ["O", 0.0935, 0.6695, 0.4118], ["O", 0.7463, 0.6305, 0.3621], ["O", 0.9002, 0.3886, 0.7752], ["O", 0.7761, 0.3798, 0.5386], ["Hf", 0.3053, 0.0954, 0.2038], ["Hf", 0.9261, 0.2878, 0.4592], ["O", 0.2566, 0.4146, 0.9839], ["Zr", 0.4145, 0.8172, 0.1883], ["O", 0.1605, 0.1389, 0.1039], ["O", 0.0496, 0.19, 0.3492], ["O", 0.7225, 0.4328, 0.1114], ["Hf", 0.6188, 0.2976, 0.5083], ["Hf", 0.1158, 0.5185, 0.2945], ["O", 0.2598, 0.0071, 0.5996], ["Hf", 0.8267, 0.3636, 0.9538], ["Hf", 0.5905, 0.2739, 0.8055], ["Hf", 0.9067, 0.8944, 0.1546], ["Zr", 0.6975, 0.2642, 0.2213], ["O", 0.1704, 0.346, 0.7641], ["Hf", 0.8342, 0.785, 0.6927], ["O", 0.9505, 0.5921, 0.2547], ["O", 0.4344, 0.4991, 0.8875], ["Zr", 0.5721, 0.5212, 0.0096], ["Hf", 0.9169, 0.6284, 0.4414], ["Hf", 0.8819, 0.9743, 0.4597], ["Hf", 0.1575, 0.1151, 0.5022], ["O", 0.44, 0.7372, 0.5836], ["O", 0.4771, 0.5926, 0.3961], ["O", 0.4634, 0.9391, 0.7395], ["O", 0.0225, 0.2129, 0.5996], ["O", 0.9151, 0.5209, 0.0147], ["O", 0.4137, 0.2711, 0.8091], ["O", 0.1172, 0.6007, 0.899], ["O", 0.5758, 0.6616, 0.8763], ["O", 0.9707, 0.0473, 0.104], ["O", 0.8098, 0.6773, 0.8545], ["O", 0.5858, 0.4088, 0.6734], ["O", 0.5647, 0.8068, 0.2901], ["O", 0.69, 0.4487, 0.8666], ["O", 0.045, 0.9704, 0.5157], ["Hf", 0.0344, 0.255, 0.7783], ["O", 0.0433, 0.842, 0.0194], ["O", 0.7861, 0.9508, 0.2923], ["O", 0.2151, 0.7734, 0.5703], ["O", 0.5302, 0.8764, 0.0238], ["O", 0.4533, 0.454, 0.1364], ["O", 0.856, 0.2968, 0.2819], ["O", 0.8171, 0.2182, 0.0735], ["O", 0.3475, 0.5235, 0.6327], ["O", 0.6085, 0.9081, 0.5007], ["O", 0.0782, 0.3759, 0.1863], ["O", 0.6821, 0.8548, 0.7852], ["O", 0.3857, 0.1337, 0.0229], ["O", 0.8678, 0.7927, 0.5002], ["O", 0.583, 0.0791, 0.8696], ["Hf", 0.2923, 0.6023, 0.9622], ["Hf", 0.3161, 0.6426, 0.4842], ["O", 0.0038, 0.8738, 0.3025], ["O", 0.2724, 0.4976, 0.3764], ["O", 0.3605, 0.2677, 0.2217], ["O", 0.6085, 0.1687, 0.6436], ["Hf", 0.684, 0.7782, 0.9604], ["O", 0.8768, 0.6045, 0.6259], ["Hf", 0.5934, 0.7104, 0.4495], ["Hf", 0.9985, 0.2135, 0.1694], ["Zr", 0.6081, 0.9916, 0.318], ["Hf", 0.6252, 0.9874, 0.6709], ["O", 0.3018, 0.7716, 0.3342], ["O", 0.9785, 0.8024, 0.774], ["O", 0.648, 0.6531, 0.1005], ["O", 0.2989, 0.9362, 0.0952], ["Hf", 0.4283, 0.9855, 0.9266], ["O", 0.7598, 0.2185, 0.8507], ["O", 0.4457, 0.0, 0.2598], ["Zr", 0.4285, 0.4129, 0.3233], ["Hf", 0.4826, 0.6104, 0.7299], ["O", 0.0692, 0.0954, 0.8517]]}, "run_times": ["r²SCAN and HSE06 on the channel in our DFT code, 2 runs (3 to 12 atoms): 17 to 235 s each on 16 vCPUs (AMD EPYC, Intel Xeon).", "melt, quench and vibrations of the glass with PET-MAD, 6 runs (105 atoms): 1,433 to 2,146 s each on 4 vCPUs (AMD EPYC).", "r²SCAN relaxation of the glass in our DFT code, 6 runs (105 atoms): 159 to 619 s each on 16 vCPUs (AMD EPYC, Intel Xeon).", "levels of the glass in our DFT code, once with HSE06 and twice with dielectric-dependent PBE0, 6 runs (105 atoms): 418 to 557 s each on 16 vCPUs (AMD EPYC).", "melt and quench of the film with PET-MAD, 16 runs (147 atoms): 833 to 2,819 s each on 4 vCPUs (AMD EPYC, Intel Xeon).", "relaxation of the sheet on the film with PET-MAD and D3, 16 runs (183 atoms): 457 to 833 s each on 4 vCPUs (AMD EPYC).", "r²SCAN+rVV10 relaxation of the stack in our DFT code, 16 runs (183 atoms): 135 to 378 s each on 16 vCPUs (AMD EPYC, Intel Xeon)."]}